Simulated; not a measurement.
{"formula": "Hg2Zn2O2(SO4)2·H2O", "space_group": "Pbcm", "property": "relaxed structure and formation energy", "method": {"name": "r²SCAN", "program": "dft", "known_error": "On oxides and halides in our tests, it missed measured formation enthalpies by 0.07 eV per atom and volumes by 1% on average. Its competing phases and elements may have used any of our builds. Put on one zero, their energies agreed within 0.13 meV per atom in nine of ten, but about one magnetic run in fifty ended in another state."}, "notes": ["The values with spin–orbit coupling rest on a further run, with no atom moved. All the others leave it out.", "The hull is built from a list of measured and predicted phases of these elements, in the same method. Most of those were relaxed by a learned potential and then loosely by DFT, which in a few left the potential's cell as it was.", "A label such as Hg1 counts that element's sites, in the structure's order.", "Our list of phases has no other structure of this formula, so none was compared.", "The gap in r²SCAN is typically 20 to 30% too narrow, by our tests."], "values": {"formation_energy_eV_per_atom": -1.285, "energy_above_hull_meV_per_atom": 0, "cohesive_energy_eV_per_atom": 3.69, "band_gap_eV": 2.68, "gap_is_direct": false, "least_direct_gap_eV": 2.7, "density_g_per_cm3": 5.74, "volume_Å3_per_atom": 11.78, "magnetic_order": "none", "formation_energy_with_spin_orbit_eV_per_atom": -1.284, "band_gap_with_spin_orbit_eV": 2.66, "least_direct_gap_with_spin_orbit_eV": 2.7, "dimensions_of_bonding": 3, "is_polar": false, "nearest_neighbours_Å": {"H–O": 0.99, "S–O": 1.47, "Hg–O": 2.03, "Zn–O": 2.04}, "neighbours": {"Hg1": "2 O at 2.03 and 2.04 Å (179° apart) [4 more O at 2.90 to 2.96 Å]", "Hg2": "6 O (2 at 2.06 to 2.08 and 4 at 2.62 to 2.79 Å, the nearest two 176° apart)", "Zn": "6 O at 2.04 to 2.19 Å [ZnO₆ octahedron, angles 82 to 100°]", "H": "1 O at 0.99 Å, facing 1 O at 1.66 Å (O–H···O 162°)", "S": "4 O (1 at 1.47, 2 at 1.48 and 1 at 1.49 Å)", "O1": "2 H at 0.99 Å (101° apart) and 2 Zn at 2.19 Å (Zn–O–Zn 118°)", "O2 and O3": "2 Hg at 2.03 to 2.08 Å and 2 Zn at 2.11 to 2.15 Å", "O4": "1 S at 1.47 Å and 1 Hg at 2.79 Å (S–O–Hg 134°)", "O5 and O6": "1 S at 1.48 Å and 1 Zn at 2.04 to 2.07 Å (S–O–Zn 136 to 140°)", "O7": "1 S at 1.49 Å, 1 Zn at 2.05 Å (S–O–Zn 138°) and 1 Hg at 2.62 Å"}, "shortest_distances_of_other_pairs_Å": {"Zn–Zn": 3.22, "Hg–Hg": 3.26, "Hg–Zn": 3.45}, "lowest_mixture_of_other_formulas": [{"formula": "Hg3O2(SO4)", "space_group": "P3_1", "share_of_atoms": 0.351, "formation_energy_eV_per_atom": -0.889, "structure_is_from": "the Materials Project"}, {"formula": "ZnSO4·H2O", "space_group": "C2/c", "share_of_atoms": 0.316, "formation_energy_eV_per_atom": -1.427, "structure_is_from": "the Materials Project"}, {"formula": "Zn3(SO4)2(OH)2", "space_group": "P4_32_12", "share_of_atoms": 0.298, "formation_energy_eV_per_atom": -1.506, "structure_is_by_analogy": true}, {"formula": "ZnO", "space_group": "P6_3mc", "share_of_atoms": 0.035, "formation_energy_eV_per_atom": -1.636, "structure_is_from": "the Materials Project"}], "energy_above_that_mixture_meV_per_atom": -16}, "measured": ["Measured at an unlisted temperature: a = 6.132 Å, b = 11.261 Å and c = 12.957 Å (Weil, Zeitschrift für anorganische und allgemeine Chemie 630, 921, 2004; COD 1536388). The relaxed volume is the same. In the measured cell, the relaxed fractional coordinates put every atom but H within 0.05 Å of its measured place, and every H within 0.22 Å. A measured place of H is often rough, above all where it was found with X-rays, which hardly see H and put it too near the atom that it is bonded to.", "Measured: volume 11.77 Å³/atom (diffraction)."], "structure": {"cell": {"a": 6.143, "b": 11.23, "c": 12.975}, "sites": [["Hg", "4d", 0.0273, 0.1719, 0.25], ["Hg", "4d", 0.2953, 0.9215, 0.25], ["Zn", "8e", 0.4767, 0.6682, 0.1259], ["H", "8e", 0.1897, 0.6912, 0.5297], ["S", "8e", 0.2337, 0.089, 0.5769], ["O", "4c", 0.7076, 0.25, 0], ["O", "4d", 0.2811, 0.7363, 0.25], ["O", "4d", 0.3352, 0.1037, 0.25], ["O", "8e", 0.0116, 0.1313, 0.5982], ["O", "8e", 0.2532, 0.5348, 0.1155], ["O", "8e", 0.2825, 0.0944, 0.0345], ["O", "8e", 0.3914, 0.164, 0.6349]], "relaxed_in": "r²SCAN", "before_relaxation": {"source": "a measured one from the Crystallography Open Database", "space_group": "Pbcm", "cell": {"a": 6.132, "b": 11.261, "c": 12.957}, "sites": [["Hg", "4d", 0.0243, 0.1697, 0.25], ["Hg", "4d", 0.2955, 0.9196, 0.25], ["Zn", "8e", 0.4799, 0.6676, 0.1261], ["H", "8e", 0.22, 0.7, 0.531], ["S", "8e", 0.2319, 0.0894, 0.5779], ["O", "4c", 0.7074, 0.25, 0], ["O", "4d", 0.2819, 0.735, 0.25], ["O", "4d", 0.3316, 0.1018, 0.25], ["O", "8e", 0.0099, 0.1291, 0.6008], ["O", "8e", 0.2547, 0.5336, 0.1156], ["O", "8e", 0.2777, 0.0964, 0.0331], ["O", "8e", 0.3898, 0.1637, 0.6356]]}}, "notes_on_the_results": {"notes": ["DFT reaches this structure both by itself and after a learned potential has taken the relaxation's first steps. No distortion of lower symmetry was looked for, except any that an order of spins or orbitals brings, so the crystal may be unstable against one.", "Through its 2 O, Hg1 shares corners with 2 Hg (Hg–O–Hg 105 to 113°) and 4 Zn. Through its 6 O, Hg2 shares edges with 2 Zn, and corners with 2 Hg (Hg–O–Hg 105 to 113°), 2 Zn and 4 S. Through its 6 O, Zn shares edges with 1 Hg and 1 Zn, and corners with 3 Hg, 1 Zn (Zn–O–Zn 118°) and 3 S. Through its 4 O, S shares corners with 2 Hg and 3 Zn.", "The formation energy is relative to solid Hg, hcp Zn, H₂ molecules, orthorhombic S₈ and O₂ molecules.", "The relaxed crystal is itself among the listed phases, one from the Materials Project, and the Materials Project or the COD lists a sample in its space group.", "No moments survive from a start with parallel spins.", "The band gap is indirect, from the zone-boundary point k = (0.5, 0, 0) to Γ. The least direct gap lies at Γ. Here k is in the reciprocal axes of the conventional cell."]}, "run_times": {"relaxation_and_ground_state": ["The learned potential PET-MAD, first guess at the structure, which DFT may not use (76 atoms): 18 s on 4 vCPUs (AMD EPYC).", "r²SCAN single point, 3 runs (76 atoms): from 21 s (12 k-points, spin-polarised) to 28 s (54 k-points) on 16 vCPUs (AMD EPYC), summing to 73 s.", "r²SCAN single point (76 atoms, 8 k-points): 26 s on 4 vCPUs (AMD EPYC).", "r²SCAN relaxation, 2 runs (76 atoms): 25 s (12 k-points, 6 steps) and 28 s (8 k-points, 7 steps) on 16 vCPUs (AMD EPYC).", "r²SCAN single point with band energies, 3 runs (76 atoms, 12 k-points): from 17 s (bands at 10 k-points) to 48 s (bands at 40 k-points) on 16 vCPUs (AMD EPYC), summing to 87 s.", "r²SCAN+SOC single point with band energies, 2 runs (76 atoms, 8 k-points, bands at 12 k-points): 94 to 96 s each on 16 vCPUs (AMD EPYC).", "Together these used 1.8 vCPU-hours."]}}